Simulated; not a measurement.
{"formula": "Zr4Rh2N", "space_group": "Fd-3m", "property": "shifts of the vibrations at Γ with pressure", "method": {"name": "harmonic modes at Γ, from force constants by perturbation theory in r²SCAN, in cells with 2% less and more volume, with the shape and atoms relaxed", "program": "The DFT code, with our own scripts for the modes and their slopes", "known_error": "In our only test on a metal, Sb, the slope was nearly twice the measured one, while in 14 insulators without moments, half of 62 measured slopes, all under 10 cm⁻¹ per GPa, were met within 0.4."}, "notes": ["A Grüneisen parameter is −d ln ν/d ln V, and a slope is that times the frequency over the bulk modulus, both at zero pressure and 0 K.", "A line whose frequency is imaginary or zero is given no shift.", "Under 50 cm⁻¹ neither a Grüneisen parameter nor a slope counts as a value, since a small error in the forces can change them much.", "In our tests, two codes' Grüneisen parameters differed by up to 0.15 for lines above 170 cm⁻¹, and mostly by up to 0.4 for those from 90 to 150, and none under 90 was compared. For a line near 90 cm⁻¹ that pressure softens fast, they were −5.9 and −4.4.", "In our tests on 20 non-magnetic metals in r²SCAN, 1.5 times the k-points along each axis changed the highest line's Grüneisen parameter by 3% or less in 18, and by 10 and 14% in the other two.", "A negative frequency is an imaginary one.", "The k-points can move a metal's low modes far: in our tests a denser mesh raised one by half in one metal, and made a large imaginary one real in another."], "caution": "Some of these results are doubtful; see the notes after them.", "values": {"highest_mode_slope_cm-1_per_GPa": 4.8, "highest_mode_gruneisen_parameter": 1.76, "least_gruneisen_parameter_of_modes_from_50_cm-1": -0.7, "modes": [{"frequency_cm-1": -33, "symmetry": "T1u", "allowed_in": "infrared", "gruneisen_parameter": null, "slope_cm-1_per_GPa": null, "kinetic_energy_and_motion": "Rh 61%, Zr 39%"}, {"frequency_cm-1": 29, "symmetry": "A2u", "allowed_in": "neither Raman nor infrared", "gruneisen_parameter": null, "slope_cm-1_per_GPa": null, "kinetic_energy_and_motion": "Rh 75%, Zr 25%"}, {"frequency_cm-1": 67, "symmetry": "Eu", "allowed_in": "neither Raman nor infrared", "gruneisen_parameter": -0.7, "slope_cm-1_per_GPa": -0.2, "kinetic_energy_and_motion": "Zr 72%, Rh 28%"}, {"frequency_cm-1": 104, "symmetry": "T2u", "allowed_in": "neither Raman nor infrared", "gruneisen_parameter": 1.2, "slope_cm-1_per_GPa": 0.7, "kinetic_energy_and_motion": "Rh 81%, Zr 18%"}, {"frequency_cm-1": 108, "symmetry": "T1g", "allowed_in": "neither Raman nor infrared", "gruneisen_parameter": 2.0, "slope_cm-1_per_GPa": 1.2, "kinetic_energy_and_motion": "Rh 80%, Zr 20%"}, {"frequency_cm-1": 114, "symmetry": "T2g", "allowed_in": "Raman", "gruneisen_parameter": 1.2, "slope_cm-1_per_GPa": 0.8, "kinetic_energy_and_motion": "Rh 91%"}, {"frequency_cm-1": 120, "symmetry": "Eg", "allowed_in": "Raman", "gruneisen_parameter": 2.5, "slope_cm-1_per_GPa": 1.7, "kinetic_energy_and_motion": "Rh 100%"}, {"frequency_cm-1": 120, "symmetry": "T2u", "allowed_in": "neither Raman nor infrared", "gruneisen_parameter": 1.8, "slope_cm-1_per_GPa": 1.2, "kinetic_energy_and_motion": "Zr 95%"}, {"frequency_cm-1": 123, "symmetry": "T1u", "allowed_in": "infrared", "gruneisen_parameter": 1.9, "slope_cm-1_per_GPa": 1.3, "kinetic_energy_and_motion": "Rh 60%, Zr 39%"}, {"frequency_cm-1": 126, "symmetry": "T2g", "allowed_in": "Raman", "gruneisen_parameter": 2.1, "slope_cm-1_per_GPa": 1.6, "kinetic_energy_and_motion": "Rh 92%"}, {"frequency_cm-1": 129, "symmetry": "T1g", "allowed_in": "neither Raman nor infrared", "gruneisen_parameter": 2.5, "slope_cm-1_per_GPa": 1.8, "kinetic_energy_and_motion": "Zr 84%, Rh 16%"}, {"frequency_cm-1": 135, "symmetry": "A1g", "allowed_in": "Raman", "gruneisen_parameter": 1.9, "slope_cm-1_per_GPa": 1.5, "kinetic_energy_and_motion": "Rh 99%"}, {"frequency_cm-1": 136, "symmetry": "T1g", "allowed_in": "neither Raman nor infrared", "gruneisen_parameter": 2.8, "slope_cm-1_per_GPa": 2.2, "kinetic_energy_and_motion": "Zr 96%"}, {"frequency_cm-1": 138, "symmetry": "Eu", "allowed_in": "neither Raman nor infrared", "gruneisen_parameter": 1.1, "slope_cm-1_per_GPa": 0.8, "kinetic_energy_and_motion": "Rh 63%, Zr 36%"}, {"frequency_cm-1": 143, "symmetry": "Eg", "allowed_in": "Raman", "gruneisen_parameter": 1.0, "slope_cm-1_per_GPa": 0.8, "kinetic_energy_and_motion": "Zr 100%"}, {"frequency_cm-1": 152, "symmetry": "T2g", "allowed_in": "Raman", "gruneisen_parameter": 1.2, "slope_cm-1_per_GPa": 1.0, "kinetic_energy_and_motion": "Zr 85%"}, {"frequency_cm-1": 163, "symmetry": "T1u", "allowed_in": "infrared", "gruneisen_parameter": 3.0, "slope_cm-1_per_GPa": 2.8, "kinetic_energy_and_motion": "Zr 71%, Rh 29%"}, {"frequency_cm-1": 174, "symmetry": "T1u", "allowed_in": "infrared", "gruneisen_parameter": 1.36, "slope_cm-1_per_GPa": 1.4, "kinetic_energy_and_motion": "Zr 87%"}, {"frequency_cm-1": 184, "symmetry": "T2u", "allowed_in": "neither Raman nor infrared", "gruneisen_parameter": 1.82, "slope_cm-1_per_GPa": 1.9, "kinetic_energy_and_motion": "Zr 85%, Rh 15%"}, {"frequency_cm-1": 191, "symmetry": "A2u", "allowed_in": "neither Raman nor infrared", "gruneisen_parameter": 2.55, "slope_cm-1_per_GPa": 2.8, "kinetic_energy_and_motion": "Zr 76%, Rh 24%"}, {"frequency_cm-1": 198, "symmetry": "T1u", "allowed_in": "infrared", "gruneisen_parameter": 1.15, "slope_cm-1_per_GPa": 1.3, "kinetic_energy_and_motion": "Zr 98%"}, {"frequency_cm-1": 202, "symmetry": "Eu", "allowed_in": "neither Raman nor infrared", "gruneisen_parameter": 1.81, "slope_cm-1_per_GPa": 2.1, "kinetic_energy_and_motion": "Zr 91%"}, {"frequency_cm-1": 213, "symmetry": "T2u", "allowed_in": "neither Raman nor infrared", "gruneisen_parameter": 1.68, "slope_cm-1_per_GPa": 2.0, "kinetic_energy_and_motion": "Zr 100%"}, {"frequency_cm-1": 221, "symmetry": "T1u", "allowed_in": "infrared", "gruneisen_parameter": 1.66, "slope_cm-1_per_GPa": 2.1, "kinetic_energy_and_motion": "Zr 99%"}, {"frequency_cm-1": 225, "symmetry": "T2g", "allowed_in": "Raman", "gruneisen_parameter": 1.37, "slope_cm-1_per_GPa": 1.8, "kinetic_energy_and_motion": "Zr 99%"}, {"frequency_cm-1": 226, "symmetry": "A2u", "allowed_in": "neither Raman nor infrared", "gruneisen_parameter": 1.28, "slope_cm-1_per_GPa": 1.6, "kinetic_energy_and_motion": "Zr 98%"}, {"frequency_cm-1": 236, "symmetry": "A1g", "allowed_in": "Raman", "gruneisen_parameter": 1.06, "slope_cm-1_per_GPa": 1.4, "kinetic_energy_and_motion": "Zr 99%"}, {"frequency_cm-1": 250, "symmetry": "T2g", "allowed_in": "Raman", "gruneisen_parameter": 1.57, "slope_cm-1_per_GPa": 2.2, "kinetic_energy_and_motion": "Zr 99%"}, {"frequency_cm-1": 408, "symmetry": "T2u", "allowed_in": "neither Raman nor infrared", "gruneisen_parameter": 1.96, "slope_cm-1_per_GPa": 4.6, "kinetic_energy_and_motion": "N 97%; stretches Zr–N"}, {"frequency_cm-1": 423, "symmetry": "T1u", "allowed_in": "infrared", "gruneisen_parameter": 2.23, "slope_cm-1_per_GPa": 5.4, "kinetic_energy_and_motion": "N 96%; stretches Zr–N"}, {"frequency_cm-1": 468, "symmetry": "Eu", "allowed_in": "neither Raman nor infrared", "gruneisen_parameter": 1.7, "slope_cm-1_per_GPa": 4.5, "kinetic_energy_and_motion": "N 99%; stretches Zr–N"}, {"frequency_cm-1": 472, "symmetry": "T1u", "allowed_in": "infrared", "gruneisen_parameter": 1.7, "slope_cm-1_per_GPa": 4.6, "kinetic_energy_and_motion": "N 99%; stretches Zr–N"}, {"frequency_cm-1": 478, "symmetry": "A2u", "allowed_in": "neither Raman nor infrared", "gruneisen_parameter": 1.76, "slope_cm-1_per_GPa": 4.8, "kinetic_energy_and_motion": "N 100%; stretches Zr–N"}], "bulk_modulus_GPa": 175}, "structure": {"origin_choice": 2, "cell": {"a": 12.393}, "sites": [["Zr", "16c", 0, 0, 0], ["Zr", "48f", 0.4421, 0.125, 0.125], ["Rh", "32e", 0.2163, 0.2163, 0.2163], ["N", "16d", 0.5, 0.5, 0.5]], "relaxed_in": "r²SCAN", "starting_structure": "a calculated one from the Materials Project"}, "ground_state": {"method": "r²SCAN", "program": "dft", "energy_above_hull_meV_per_atom": 0, "magnetic_order": "none"}, "notes_on_the_results": {"notes": ["If it's really a metal, free electrons largely hide the infrared lines.", "The lowest frequency is too near zero to tell whether the crystal would distort, since for such a vibration a real one under 41 cm⁻¹ can't be told from an imaginary one.", "Its harmonic spectrum, by frozen waves, has a mode of 27i cm⁻¹ at Γ, so the crystal may distort at 0 K, and all of this is for the undistorted structure."]}, "run_times": {"this_property": ["r²SCAN relaxation in a fixed cell, 3 runs (28 atoms, 6×6×6 k-mesh): from 18 s (2 steps) to 28 s (4 steps) on 16 vCPUs (AMD EPYC), summing to 71 s.", "r²SCAN DFPT Γ-point phonons with their ground state, 3 runs (28 atoms, 6×6×6 k-mesh): 62 to 79 min each on 16 vCPUs (AMD EPYC), summing to 3.4 h.", "Together these used 55 vCPU-hours."]}}